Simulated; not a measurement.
{"formula": "Ca6MgAl", "space_group": "I4/mmm", "property": "surface energy and work function", "of": {"face": "(0 0 1)", "terminations": ["2 Ca, with MgAl at 1.91 Å beneath it as cut", "2 Ca, with 2 Ca at 2.90 Å and MgAl at 4.81 Å beneath it as cut"]}, "method": {"name": "r²SCAN on a slab", "program": "dft", "known_error": "In our r²SCAN tests, work functions were 0.2 eV too low on average and up to 0.7 (37 faces of 16 crystals), and five elements' mean surface energies within 21% of measurement; compounds' are untested."}, "notes": ["The surface stress is rough: in our test on one face of a metal, it went from 0.8 to 1.9 N/m with the mesh and the thickness.", "The cut breaks 27.1 Ca–Ca (3.96 to 3.98 Å) bonds per nm², for the two new faces together.", "The slab's two sides differ, so its energy and stress are their means, and any pair of numbers is in the order of the terminations.", "The slab is bare and stoichiometric. A learned potential (PET-OMat) chose its cut and starting positions, from which r²SCAN relaxed it, with its middle held. A reconstruction may have been missed, and no other thickness was tried."], "values": {"mean_surface_energy_J_per_m2": 0.49, "work_function_eV": [2.9, 2.83], "mean_tensile_surface_stress_averaged_over_directions_N_per_m": 0.3, "outer_atoms_move_out_from_slab_middle_A": [{"Ca": 0.02}, {"Ca": -0.13}]}, "structure": {"cell": {"a": 5.429, "c": 19.225}, "sites": [["Ca", "4e", 0, 0, 0.2492], ["Ca", "8g", 0, 0.5, 0.0992], ["Mg", "2a", 0, 0, 0], ["Al", "2b", 0, 0, 0.5]], "relaxed_in": "r²SCAN", "starting_structure": "a calculated one from the Alexandria database", "slab": {"atoms": 16, "thickness_A": 19.2, "surface_cell": {"a": 5.43, "b": 5.43, "gamma": 90.0}}}, "ground_state": {"method": "r²SCAN", "program": "dft", "energy_above_hull_meV_per_atom": 36, "magnetic_order": "none"}, "run_times": {"this_property": ["The learned potential PET-OMat, first guess at the structure, which DFT may not use (8 atoms): 7 s on 4 vCPUs (AMD EPYC).", "The learned potential PET-OMat, screening and relaxations of candidate slabs, 3 runs (at most 112 atoms): from 37 s (1 face) to 4.8 min (14 faces) on 16 vCPUs (AMD EPYC), summing to 7.1 min.", "r²SCAN relaxation in a fixed cell, 6 runs (cell with vacuum): from 24 s (16 atoms, 49 k-points, 4 steps) to 5.8 min (48 atoms, 12 k-points, 12 steps) on 16 vCPUs, summing to 11 min.", "r²SCAN single point, 8 runs: from 12 s (16 atoms, 100 k-points, cell with vacuum) to 3.1 min (48 atoms, 25 k-points, cell with vacuum) on 16 vCPUs, summing to 11 min.", "r²SCAN single point, 3 runs (8 atoms): from 56 s (700 k-points) to 2.0 min (800 k-points) on 4 vCPUs (Intel Xeon), summing to 4.6 min.", "Together these used 8.1 vCPU-hours.", "These runs were for 6 cuts of its faces together."]}}